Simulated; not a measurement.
{"series": "Substitutional Al at the 90° Shockley partial (double period) in diamond-cubic elements", "what_changes": "the host", "about": "These values are gathered from the members' own records, and the series may have further members that aren't given here. A pair of members is compared in the methods that have both. The methods disagree on it if two put it in opposite orders, each by more than any stated margin, and it's otherwise too close to tell if one is within that margin. Signs are counted likewise. A percentage is null where the mean size is within the margin. Agreement between methods doesn't show that they're right.", "quantities": [{"quantity": "the binding energy at the best place found, with the Fermi level at mid-gap unless a note says otherwise, in eV (positive for attraction)", "methods_and_checks": ["Plane-wave PAW DFT, on periodic arrays of dislocations 1 to 4 nm apart. r²SCAN relaxed the structures, and the other methods are single points. This kind of calculation missed its small check against measurements. In Si, r²SCAN binds neutral O 44% and neutral B 90% more strongly than measured, and neutral Au 53% more weakly, though measurements average over sites. A weaker check of sites, mostly against images of nitride alloys, passed with 9 of 10: in eight cases in GaN, AlN and diamond (four from one experiment) r²SCAN puts the solute on the observed side of the core, as its size alone would, and in GaN it picks the dislocation that gathers more Al, but not the one that gathers more Mg. Binding energies in other hosts, and the charge levels, are unchecked."], "members": [{"member": "diamond", "note": "Its charge is −1 at the core and −1 in the perfect crystal.", "r²SCAN": 3.46, "HSE06": 3.51, "dielectric-dependent r²SCAN hybrid": 3.55}, {"member": "Si", "note": "Its charge is −1 at the core and −1 in the perfect crystal.", "r²SCAN": 0.49, "HSE06": 0.51, "dielectric-dependent r²SCAN hybrid": 0.5}, {"member": "Ge", "note": "Its charge is −1 at the core and −1 in the perfect crystal. Its record lists doubts.", "r²SCAN": 0.32, "HSE06": 0.34, "dielectric-dependent r²SCAN hybrid": 0.34}], "agreement": {"margin": 0.03, "all methods": {"on_each_member's_sign": {"agree": 3, "disagree": 0}, "on_each_pair's_order": {"agree": 3, "disagree": 0}}, "HSE06 against r²SCAN": {"on_each_member's_sign": {"agree": 3, "disagree": 0}, "on_each_pair's_order": {"agree": 3, "disagree": 0}, "mean_difference": 0.03, "mean_absolute_difference_as_percent_of_the_mean_size": 2.1, "mean_absolute_difference_in_changes_between_members_as_percent_of_their_mean_size": 1.0}, "dielectric-dependent r²SCAN hybrid against r²SCAN": {"on_each_member's_sign": {"agree": 3, "disagree": 0}, "on_each_pair's_order": {"agree": 3, "disagree": 0}, "mean_difference": 0.04, "mean_absolute_difference_as_percent_of_the_mean_size": 2.8, "mean_absolute_difference_in_changes_between_members_as_percent_of_their_mean_size": 2.5}}}]}